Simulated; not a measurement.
{"formula": "RbTl2AlF6", "space_group": "R-3m", "property": "Bader charges", "method": {"name": "r²SCAN, with Bader's analysis of the density", "program": "our DFT code", "known_error": "In our tests on over 100 crystals, our DFT code's and VASP's mean charges of an element differed by 0.01 e in the median, and by about 0.3 e at most, in perchlorates, where our DFT code's match a calculation with all the electrons."}, "notes": ["A Bader charge is not an oxidation state: in a salt it's usually smaller, and in an alloy it also counts how the atoms share the space.", "Our own script averages the atoms' charges, and gives any maximum of the density on a bond between two like atoms of a non-metal or metalloid to those atoms.", "The values leave out spin–orbit coupling.", "The remaining notes are on the crystal's structure and ground state.", "Without spin–orbit coupling, the gap in r²SCAN of a halide of Tl or Pb is typically about 10% too narrow.", "With spin–orbit coupling a gap in r²SCAN is usually too narrow, so it needn't be nearer the real one than the gap without."], "structure": {"cell": {"a": 5.891, "c": 18.258}, "sites": [["Rb", "3a", 0, 0, 0], ["Tl", "6c", 0, 0, 0.2205], ["Al", "3b", 0, 0, 0.5], ["F", "18h", 0.1474, 0.8526, 0.5561]], "relaxed_in": "r²SCAN", "starting_structure": "a calculated one from the Alexandria database"}, "values": {"mean_charges_e": {"Rb": 0.91, "Tl": 0.87, "Al": 2.63, "F": -0.88}, "mean_basin_volumes_Å3": {"Rb": 26.2, "Tl": 30.4, "Al": 3.0, "F": 14.9}}, "ground_state": {"method": "r²SCAN", "program": "our DFT code", "energy_above_hull_meV_per_atom": 2, "magnetic_order": "none"}, "notes_on_the_results": {"notes": ["The basins leave out 2% of the cell, where the density is under 0.001 electrons per bohr³."]}, "run_times": {"this_property": ["Our DFT code, r²SCAN single point with Bader charges (10 atoms, 200 k-points): 17 s on 4 vCPUs (Intel Xeon)."]}}